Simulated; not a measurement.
{"formula": "Ru2GaGe", "space_group": "P4/mmm", "property": "optical response and colour of a metal", "method": {"name": "r²SCAN", "program": "dft", "known_error": "In our tests on 21 metals, its reflectance near 633 nm missed the measured one by 4 percentage points in the median, but by 19 to 28 in copper, TiN and AuAl₂, and in an earlier test by 38 in VN."}, "notes": ["The spectrum is that of independent particles, without local fields or spin–orbit coupling. The free electrons' damping isn't calculated, but taken as 0.1 eV. The transitions between bands are smeared by 0.1 eV, and their lifetimes, which would smooth peaks and dips, are left out.", "A reflectance is a flat surface's at normal incidence, and the colour is that of its mirror reflection in daylight. They and ε are means over polarisations. The film is free-standing and has that mean ε, and the sunlight is AM1.5G. The sphere is far smaller than the wavelength, and a value for a range is a mean over photon energy. The dip is the lowest clear local minimum from 390 to 750 nm, and its place is only rough.", "The lowest plasmon is taken as the first energy at which ε₁ rises through zero with an ε₂ under 2, or under 5 if that zero is sharp. The strongest peak of energy loss can lie far higher. Over 8 eV ε₁ often grazes zero, so the plasmon can be many eV wide, and another zero could have counted. Its energy hasn't been tested against measurement."], "caution": "The crystal's structure or ground state is in some doubt; see the notes after the results.", "values": {"unscreened_plasma_energy_of_free_electrons_eV": 6.89, "least_unscreened_plasma_energy_over_polarisations_eV": 6.83, "polarisation_of_plasmon_and_onset": "none, as they are those of the mean ε", "lowest_plasmon_eV": 20.89, "interband_onset_eV": null, "reflectance_percent": {"450 nm": 54, "550 nm": 44, "633 nm": 37, "650 nm": 35}, "permittivity_at_633_nm": {"ε1": 9.0, "ε2": 10}, "dip_in_reflectance": {"wavelength_nm": 730, "reflectance_percent": 27}, "interband_ε2": {"0.5 eV": 25, "0.75 eV": 7.0, "1 eV": 3.6, "1.25 eV": 2.6, "1.5 eV": 3.2, "2 eV": 10, "3 eV": 13, "5 eV": 7.1}, "colour_CIELAB": {"L*": 72, "a*": -3, "b*": -9, "C*": 10}, "sunlight_absorbed_by_an_opaque_piece_percent": 41, "daylight_through_a_10_nm_film_percent": 29, "width_of_hyperbolic_range_eV": 0.0, "absorption_of_a_small_sphere_in_water_um2_per_um3": {"400 to 700 nm": 13, "700 to 1350 nm": 12}, "mean_interband_ε2_from_800_to_2500_nm": 6.0}, "structure": {"cell": {"a": 4.242, "c": 2.999}, "sites": [["Ru", "2e", 0, 0.5, 0.5], ["Ga", "1a", 0, 0, 0], ["Ge", "1c", 0.5, 0.5, 0]], "relaxed_in": "r²SCAN", "starting_structure": "a calculated one from the Open Quantum Materials Database"}, "ground_state": {"method": "r²SCAN", "program": "dft", "energy_above_hull_meV_per_atom": 8, "magnetic_order": "none"}, "notes_on_the_results": {"notes": ["The free electrons' plasma energy is 6.89 eV (6.9 across c and 6.8 along c). The mean ε₁ first rises through zero at 1.61 eV, but with an ε₂ of 5.1 that is too damped to count as a plasmon. The lowest zero that is sharp, or has little loss, is the plasmon at 20.89 eV. By axis, the lowest plasmons are: none under 8 eV (a zero at 1.64 eV is too damped) across c and 1.57 eV along c.", "Up to 8 eV, the mean ε₂ of the transitions between bands has local peaks of 21 at 2.6 eV and 12 at 7.0 eV. It is already over 1 at 0.3 eV, the lowest energy that is looked at, so no onset is given. A clear window, in which it stays under 1 just above the plasmon, is looked for only where the plasmon lies under 5 eV.", "At 633 nm, depending on the polarisation, it reflects 36% across c and 39% along c, a contrast of 4 points by the unrounded values.", "Between 0.5 and 5 eV, a small sphere of it in water absorbs with its most prominent peak at 1.51 eV, where its cross-section for each volume is 34 μm² per μm³ and ε is −2.2 + 4.1i for the polarisation that absorbs most. By 5 eV that cross-section has risen further, to 45. The sphere's plasmon needs ε₁ near −3.5 and a small ε₂.", "From 7.07 eV to 7.33 eV, ε₁ is negative for one polarisation and positive for another, and that is the widest of several such stretches. But to count as hyperbolic it has to be larger in size than ε₂ in both, and no such range is 0.05 eV wide. Within that stretch it comes nearest at 7.15 eV, where ε is 1.2 + 11i across c and −1.4 + 13i along c.", "The remaining notes are on the crystal's structure and ground state.", "Another structure of this formula, one from the Materials Project in space group Fm-3m, lies 7 meV per atom below the crystal."]}, "run_times": {"this_property": ["r²SCAN single point with independent-particle optics (4 atoms, 1,000 k-points, 58 bands, k·p interpolation between the k-points): 64 s on 4 vCPUs (Intel Xeon)."]}}